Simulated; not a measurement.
{"formula": "YMgInTe3", "space_group": "Cmcm", "property": "surface energy and band edges", "of": {"face": "(0 1 0)", "termination": "In, with 2 Te at 1.60 Å beneath it as cut"}, "method": {"name": "r²SCAN+rVV10 on a slab, with HSE06 for the band edges that are marked so", "program": "dft", "known_error": "In our tests on ten faces, ionisation energies were on average 0.4 eV off in HSE06 and 0.8 in r²SCAN, and up to 1.1 and 1.7 too low (MgO), and seven faces' affinities 0.3 and 0.4 eV off on average, and up to 0.9 and 1.2; the surface energy is untested."}, "notes": ["The cut parts a slightly buckled plane of atoms, and a face that ends in the whole plane can have very different values.", "The cut breaks 15.4 In–Te (3.45 to 3.95 Å) bonds per nm², for the two new faces together.", "The slab is bare and stoichiometric. A learned potential (PET-OMat) chose its cut and starting positions, from which r²SCAN+rVV10 relaxed it, with its middle held. A reconstruction may have been missed.", "The values leave out spin–orbit coupling.", "The remaining notes are on the crystal's structure and ground state.", "The gap in r²SCAN+rVV10 is typically 20 to 30% too narrow, by our tests."], "structure": {"cell": {"a": 4.444, "b": 14.933, "c": 11.675}, "sites": [["Y", "4a", 0, 0, 0], ["Mg", "4c", 0, 0.4628, 0.25], ["In", "4c", 0, 0.7542, 0.25], ["Te", "4c", 0, 0.0774, 0.25], ["Te", "8f", 0, 0.3616, 0.0539]], "relaxed_in": "r²SCAN+rVV10", "starting_structure": "a calculated one from the Open Quantum Materials Database", "slab": {"atoms": 36, "thickness_A": 22.4, "surface_cell": {"a": 4.44, "b": 11.68, "gamma": 90.0}}}, "values": {"surface_energy_J_per_m2": 0.23, "ionisation_energy_eV": 4.59, "electron_affinity_eV": 3.26, "ionisation_energy_hse06_eV": 4.66, "electron_affinity_hse06_eV": 3.03, "gap_at_face_eV": 1.33, "tensile_surface_stress_averaged_over_directions_N_per_m": 0.2, "outer_atoms_move_out_from_slab_middle_A": {"In": -0.23}}, "ground_state": {"method": "r²SCAN+rVV10", "program": "dft", "energy_above_hull_meV_per_atom": 65, "magnetic_order": "none"}, "run_times": {"this_property": ["The learned potential PET-OMat, first guess at the structure, which DFT may not use (12 atoms): 9 s on 4 vCPUs (AMD EPYC).", "The learned potential PET-OMat, screening and relaxations of candidate slabs, 4 runs (at most 128 atoms): from 71 s (1 face) to 4.2 min (14 faces) on 16 vCPUs, summing to 8.9 min.", "r²SCAN+rVV10 relaxation in a fixed cell, 6 runs (cell with vacuum): from 26 s (36 atoms, 8 k-points, 4 steps) to 82 s (72 atoms, 4 k-points, 7 steps) on 16 vCPUs (AMD EPYC), summing to 4.5 min.", "r²SCAN+rVV10 single point, 6 runs: from 12 s (12 atoms, 32 k-points) to 54 s (24 atoms, 10 k-points, cell with vacuum) on 4 vCPUs (AMD EPYC), summing to 2.5 min.", "r²SCAN+rVV10 single point, 8 runs (cell with vacuum): from 13 s (36 atoms, 3 k-points) to 53 s (60 atoms, 10 k-points) on 16 vCPUs (AMD EPYC), summing to 4.0 min.", "r²SCAN+rVV10 single point with band energies, 3 runs (cell with vacuum): from 35 s (36 atoms, 10 k-points, bands at 21 k-points) to 94 s (72 atoms, 4 k-points, bands at 12 k-points) on 16 vCPUs (AMD EPYC), summing to 3.5 min.", "r²SCAN+rVV10 single point with band energies, 2 runs (12 atoms, bands at 1 k-point): 10 s (24 k-points) and 13 s (48 k-points) on 4 vCPUs (AMD EPYC).", "HSE06 single point with band energies (12 atoms, 48 k-points, bands at 2 k-points): 24 s on 32 vCPUs (AMD EPYC).", "HSE06 single point, 3 runs (cell with vacuum): from 51 s (24 atoms, 6 k-points) to 2.7 min (48 atoms, 4 k-points) on 16 vCPUs (AMD EPYC), summing to 4.5 min.", "Together these used 7.2 vCPU-hours.", "These runs were for 4 cuts of its faces together."]}}